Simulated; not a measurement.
{"formula": "ZnNiF4", "space_group": "C2/c", "property": "electric field gradients and quadrupole couplings", "method": {"name": "r²SCAN+U (U = 2.4 eV on Ni)", "program": "our DFT code", "known_error": "In our tests on 74 crystals, none a known magnet or with a U, 83 quadrupole couplings lay typically 10% from the measured ones, but small ones can be far off, and in four salts with nearly degenerate d orbitals Fe's Mössbauer splittings were mostly 1.6 to 3 times too large."}, "notes": ["The gradients are for atoms at rest. Vzz is the tensor's principal value of largest size. A coupling is the size of eQVzz/h, for the isotope's tabulated quadrupole moment Q (Stone, IAEA, INDC(NDS)-0833, 2021). A site's number counts its element's sites in the structure's order.", "The gradient at Ni is less sure than the known error says. In our repeats of gradients over 0.3 × 10²¹ V/m² that passed our other checks, our DFT code's and VASP's sizes differed by over a quarter at 17 of 48 sites of Ni and 12 of 44 of Ir, against 4% of all others.", "The gradients are those of the magnetic state, whose order, uneven filling of the orbitals or slight distortion can give a site a gradient or an asymmetry that the structure's symmetry forbids. Where it makes a site's atoms differ, the largest is given. An NQR line leaves out the hyperfine field of that order, which would split it.", "The remaining notes are on the crystal's structure and ground state.", "In our tests on five chlorides and bromides, the gap in r²SCAN with a U was up to 1.5 eV too narrow. We have tested no fluoride, whose gap may be several eV too narrow.", "r²SCAN+U can choose the wrong magnetic order, or give one to a crystal that really has none."], "caution": "The crystal's structure or ground state is in some doubt; see the notes after the results.", "structure": {"cell": {"a": 6.852, "b": 10.877, "c": 4.916, "beta": 133.9}, "sites": [["Zn", "4e", 0, 0.1624, 0.25], ["Ni", "4e", 0, 0.5814, 0.25], ["F", "8f", 0.1883, 0.2981, 0.6881], ["F", "8f", 0.2439, 0.4519, 0.3039]], "relaxed_in": "r²SCAN+U (U = 2.4 eV on Ni)", "starting_structure": "a calculated one from the Alexandria database"}, "values": {"sites": {"Zn": {"Vzz_1e21_V_per_m2": -3.95, "asymmetry": 0.53, "Vzz_axis": "at 24° to its shortest bond (to F)", "isotope": "67Zn", "quadrupole_coupling_size_MHz": 11.6, "highest_NQR_line_MHz": 3.33}, "Ni": {"Vzz_1e21_V_per_m2": -0.69, "asymmetry": 0.77, "isotope": "61Ni", "quadrupole_coupling_size_MHz": 2.71, "highest_NQR_line_MHz": 1.49}, "F1": {"Vzz_1e21_V_per_m2": -8.34, "asymmetry": 0.69}, "F2": {"Vzz_1e21_V_per_m2": -8.35, "asymmetry": 0.6}}}, "ground_state": {"method": "r²SCAN+U", "program": "our DFT code", "energy_above_hull_meV_per_atom": 61, "magnetic_order": "antiferromagnetic", "kind_of_order_is_decided_in_this_method": false}, "notes_on_the_results": {"notes": ["The remaining notes are on the crystal's structure and ground state.", "The magnetic order is undecided, since the lowest states are too close to rank with confidence.", "The gap depends on the order: in r²SCAN+U and on the same k-points, another state, with a net moment of 2.0 μB per formula unit, has a gap that is 0.12 eV narrower."]}, "run_times": {"this_property": ["Our DFT code, r²SCAN+U single point with electric field gradients (24 atoms, 144 k-points, spin-polarised): 32 s on 16 vCPUs (AMD EPYC)."]}}